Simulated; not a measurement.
{"formula": "C18H10N4", "space_group": "C2/c", "property": "refractive index and optical absorption", "method": {"name": "r²SCAN+rVV10 by independent particles, moved to HSE06's gap, without excitons, local fields, phonons or spin–orbit coupling", "program": "dft", "known_error": "In our tests on three crystals of molecules or rare-gas atoms the refractive index was 6 to 9% too high, partly because their relaxed cells are denser than the measured ones."}, "notes": ["Local fields, which are strong in a molecule or a molecular ion, would lower the index most along its bonds, and can halve the birefringence.", "The onsets rest on HSE06's gap, which is too narrow in such crystals, and leave out excitons, which lower a real edge and so take back much of that error, or reverse it. In our two tests, that gap lay 0.3 and 0.4 eV above the measured edge of absorption.", "Coordinates of k are in the reciprocal axes of the conventional cell.", "The remaining notes are on the crystal's structure and ground state.", "In a crystal of molecules, the gap in r²SCAN+rVV10 was typically 35 to 45% narrower than by G₀W₀ in our tests."], "values": {"refractive_index_at_long_wavelengths": 1.81, "electronic_permittivity": 3.28, "refractive_index_at_589_nm": 1.87, "refractive_index_at_589_nm_by_polarisation": {"along b": 1.58, "at 36° from c": 1.94, "at 45° from a": 2.05}, "birefringence_at_long_wavelengths": 0.391, "birefringence_at_589_nm": 0.468, "abbe_number": 18, "onset_of_direct_absorption_at_1_per_μm_eV": 4.05, "onset_above_band_gap_eV": 0.13, "onset_of_direct_absorption_at_10_per_μm_eV": 4.23, "direct_absorption_at_589_nm_per_μm": 0, "efficiency_of_an_ideal_solar_cell_0.5_μm_thick_by_direct_absorption_percent": 0.0}, "structure": {"cell": {"a": 25.661, "b": 6.617, "c": 7.979, "beta": 99.32}, "sites": [["C", "8f", 0.0217, 0.2365, 0.486], ["C", "8f", 0.0241, 0.272, 0.3144], ["C", "8f", 0.0672, 0.2218, 0.6057], ["C", "8f", 0.0742, 0.2968, 0.2685], ["C", "8f", 0.1165, 0.2429, 0.5566], ["C", "8f", 0.1198, 0.2815, 0.3873], ["C", "8f", 0.1595, 0.2183, 0.8598], ["C", "8f", 0.167, 0.206, 0.6827], ["C", "8f", 0.2106, 0.3383, 0.6567], ["H", "8f", 0.0161, 0.2136, 0.9733], ["H", "8f", 0.0642, 0.1905, 0.7371], ["H", "8f", 0.0783, 0.3278, 0.1383], ["H", "8f", 0.1579, 0.2975, 0.3463], ["H", "8f", 0.1803, 0.0503, 0.6637], ["N", "8f", 0.1528, 0.2265, 0.9989], ["N", "8f", 0.2452, 0.4395, 0.633]], "relaxed_in": "r²SCAN+rVV10", "starting_structure": "a measured one from the Crystallography Open Database"}, "ground_state": {"method": "r²SCAN+rVV10", "program": "dft", "energy_above_hull_meV_per_atom": 322, "magnetic_order": "none"}, "notes_on_the_results": {"notes": ["Every transition is moved up by 0.67 eV, which makes the least direct gap 4.05 eV, as in HSE06. The band gap in HSE06 is 3.91 eV, and without phonons nothing is absorbed between the two.", "The transition across r²SCAN+rVV10's least direct gap, at a point near k = (0, 0.29, 0), is weak: its Kane energy 2|p|²/m is 0.28 eV, as a mean over polarisations. The first transition at that point whose mean Kane energy is 1 eV or more lies 0.29 eV higher.", "Some polarisation reaches 1 per μm at 4.05 eV, and at 4.83 eV all of them do, a spread of 0.78 eV. The first polarisation lies at 45° from a and the last at 42° from c, 12° apart.", "Up to 11 eV, the mean ε₂, smoothed by 0.1 eV, has peaks of 6.3 at 4.4 eV, 2.9 at 5.6 eV, 1.6 at 6.4 eV and 3.2 at 8.4 eV.", "The remaining notes are on the crystal's structure and ground state.", "Its volume ends 8% smaller and its cell's b ends 7% shorter than in the measured structure from which it began. The calculation leaves out thermal and zero-point expansion."]}, "run_times": {"this_property": ["HSE06 single point with band energies (64 atoms, 9 k-points, bands at 7 k-points): 31 s on 16 vCPUs (AMD EPYC).", "r²SCAN+rVV10 single point with independent-particle optics (64 atoms, 30 k-points, 261 bands, k·p interpolation between the k-points): 1.7 min on 16 vCPUs (Intel Xeon).", "r²SCAN+rVV10 single point with independent-particle optics (64 atoms, 30 k-points, 1 k-point for the optics, 91 empty bands): 46 s on 16 vCPUs (Intel Xeon).", "Together these used 48 vCPU-minutes."]}}